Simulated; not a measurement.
{"formula": "CsSeO2F", "space_group": "P2_1/m", "property": "refractive index and optical absorption", "method": {"name": "r²SCAN+rVV10 by independent particles, moved to HSE06's gap, without excitons, local fields, phonons or spin–orbit coupling", "program": "dft", "known_error": "In our tests on 54 crystals with direct gaps over 1.2 eV, it missed the refractive index measured below the gap by 3% on average, while Abbe numbers were about a quarter too high, and absorption near the edge was often only half the measured."}, "notes": ["Local fields, which are strong in a molecule or a molecular ion, would lower the index most along its bonds, and can halve the birefringence.", "Coordinates of k are in the reciprocal axes of the conventional cell.", "The remaining notes are on the crystal's structure and ground state.", "The gap in r²SCAN+rVV10 is typically 20 to 30% too narrow, by our tests."], "caution": "The crystal's structure or ground state is in some doubt; see the notes after the results.", "values": {"refractive_index_at_long_wavelengths": 1.65, "electronic_permittivity": 2.71, "refractive_index_at_589_nm": 1.67, "refractive_index_at_589_nm_by_polarisation": {"at 54° from a": 1.58, "at 33° from c": 1.67, "along b": 1.75}, "birefringence_at_long_wavelengths": 0.152, "birefringence_at_589_nm": 0.165, "abbe_number": 39, "onset_of_direct_absorption_at_1_per_μm_eV": 4.93, "onset_above_band_gap_eV": 0.02, "onset_of_direct_absorption_at_10_per_μm_eV": 5.63, "direct_absorption_at_589_nm_per_μm": 0, "efficiency_of_an_ideal_solar_cell_0.5_μm_thick_by_direct_absorption_percent": 0.0}, "structure": {"cell": {"a": 4.773, "b": 6.403, "c": 7.66, "beta": 111.13}, "sites": [["Cs", "2e", 0.1532, 0.25, 0.323], ["Se", "2e", 0.4401, 0.25, 0.8654], ["O", "4f", 0.3811, 0.0434, 0.7301], ["F", "2e", 0.0675, 0.25, 0.8995]], "relaxed_in": "r²SCAN+rVV10", "starting_structure": "a calculated one, made by putting other elements into a structure from the Materials Project or the Crystallography Open Database and relaxing it with the learned potential PET-OMat"}, "ground_state": {"method": "r²SCAN+rVV10", "program": "dft", "energy_above_hull_meV_per_atom": 31, "magnetic_order": "none"}, "notes_on_the_results": {"notes": ["Every transition is moved up by 1.05 eV, which makes the least direct gap 4.92 eV, as in HSE06. That is also its band gap, to within 0.02 eV.", "The transition across r²SCAN+rVV10's least direct gap, at the zone-boundary point k = (0.5, 0, 0), is weak: its Kane energy 2|p|²/m is 0.43 eV, as a mean over polarisations. The first transition at that point whose mean Kane energy is 1 eV or more lies 0.70 eV higher.", "Some polarisation reaches 1 per μm at 4.92 eV, and at 5.56 eV all of them do, a spread of 0.64 eV. The first polarisation lies at 8° from a and the last along b, 90° apart.", "Up to 12 eV, the mean ε₂, smoothed by 0.1 eV, has 5 peaks, of which the lowest in energy and the most prominent are 1.2 at 6.1 eV, 2.9 at 7.4 eV, 2.3 at 10.2 eV and 2.8 at 11.3 eV.", "The onsets share the error of HSE06's gap. In our tests on crystals other than halides to which it gave 4 to 6 eV, HSE06 missed 14 measured band gaps by 0.4 eV on average, nearly always too narrow, and 28 edges of absorption by as much, either way.", "The remaining notes are on the crystal's structure and ground state.", "The crystal lies 31 meV per atom above another structure of this formula, one from our own calculations in space group Cm."]}, "run_times": {"this_property": ["HSE06 single point with band energies (10 atoms, 24 k-points, bands at 5 k-points): 10 s on 16 vCPUs (AMD EPYC).", "r²SCAN+rVV10 single point with independent-particle optics (10 atoms, 72 k-points, 36-point k-mesh for the optics, 86 bands, k·p interpolation between the k-points): 24 s on 4 vCPUs (AMD EPYC).", "r²SCAN+rVV10 single point with independent-particle optics (10 atoms, 72 k-points, 1 k-point for the optics, 22 empty bands): 16 s on 4 vCPUs (AMD EPYC).", "Together these used 5.3 vCPU-minutes."]}}